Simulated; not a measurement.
{"formula": "Hf4C3O", "space_group": "Cmmm", "property": "surface energy and work function", "of": {"face": "(0 1 0)", "terminations": ["Hf2C2, with Hf2CO at 2.30 Å beneath it as cut", "Hf2CO, with Hf2C2 at 2.30 Å beneath it as cut"]}, "method": {"name": "r²SCAN on a slab", "program": "dft", "known_error": "In our r²SCAN tests, work functions were 0.2 eV too low on average and up to 0.7 (37 faces of 16 crystals), and five elements' mean surface energies within 21% of measurement; compounds' are untested."}, "notes": ["The surface stress is rough: in our test on one face of a metal, it went from 0.8 to 1.9 N/m with the mesh and the thickness.", "The cut breaks 14.0 Hf–C (2.27 to 2.31 Å) and 4.7 Hf–O (2.34 Å) bonds per nm², for the two new faces together.", "The slab's two sides differ, so its energy and stress are their means, and any pair of numbers is in the order of the terminations.", "The slab is bare and stoichiometric. A learned potential (PET-OMat) chose its cut and starting positions, from which r²SCAN relaxed it, with its middle held. A reconstruction may have been missed, and no other thickness was tried.", "The values leave out spin–orbit coupling."], "structure": {"cell": {"a": 6.551, "b": 9.218, "c": 3.261}, "sites": [["Hf", "4g", 0.2628, 0, 0], ["Hf", "4j", 0, 0.2538, 0.5], ["C", "2c", 0.5, 0, 0.5], ["C", "4e", 0.25, 0.25, 0], ["O", "2d", 0, 0, 0.5]], "relaxed_in": "r²SCAN", "starting_structure": "a calculated one from the Alexandria database", "slab": {"atoms": 24, "thickness_A": 13.8, "surface_cell": {"a": 3.26, "b": 6.55, "gamma": 90.0}}}, "values": {"mean_surface_energy_J_per_m2": 1.81, "work_function_eV": [3.21, 2.3], "mean_tensile_surface_stress_averaged_over_directions_N_per_m": 3.2, "outer_atoms_move_out_from_slab_middle_A": [{"Hf": -0.07, "C": -0.01}, {"C": 0.04, "Hf": -0.13, "O": 0.03}]}, "ground_state": {"method": "r²SCAN", "program": "dft", "energy_above_hull_meV_per_atom": 27, "magnetic_order": "none"}, "run_times": {"this_property": ["The learned potential PET-OMat, first guess at the structure, which DFT may not use (8 atoms): 10 s on 4 vCPUs (AMD EPYC).", "The learned potential PET-OMat, screening and relaxations of candidate slabs, 3 runs (at most 112 atoms): from 19 s (1 face) to 1.7 min (13 faces) on 16 vCPUs, summing to 2.6 min.", "r²SCAN relaxation in a fixed cell (40 atoms, 36 k-points, cell with vacuum, 6 steps): 5 s on one H100 GPU.", "r²SCAN relaxation in a fixed cell, 2 runs (cell with vacuum, 6 steps): 42 s (24 atoms, 72 k-points) and 2.5 min (48 atoms, 42 k-points) on 16 vCPUs (AMD EPYC).", "r²SCAN single point, 3 runs: from 74 s (8 atoms, 2,349 k-points) to 3.5 min (40 atoms, 81 k-points, cell with vacuum) on 4 vCPUs (Intel Xeon 6975P-C), summing to 6.1 min.", "r²SCAN single point, 3 runs: from 38 s (16 atoms, 1,170 k-points) to 2.3 min (48 atoms, 90 k-points, cell with vacuum) on 16 vCPUs (AMD EPYC), summing to 3.7 min.", "Together these used 3.0 vCPU-hours and 5 s of an H100.", "These runs were for 3 cuts of its faces together."]}}